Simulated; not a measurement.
{"conductor": "W (bcc)", "boundary": "Σ11 (110) twist boundary", "disorientation_deg": 50.5, "series": ["The resistance of grain boundaries in W (bcc): twist on (110)", "The resistance of the Σ11 (110) twist boundary in cubic conductors"], "method": "Landauer transmission at zero bias between two semi-infinite perfect crystals, from plane-wave PAW DFT in our DFT code, in r²SCAN, PBEsol, LAK (the meta-GGA of Lebeda, Aschebrock and Kümmel) and PBEsol+SOC (with spin–orbit coupling), all on one structure. The junction's potential comes from a slab of 253 atoms, with about 15 Å or more of each crystal, k-points that span 38 Å or more, a Gaussian smearing of 0.1 eV and no search for lower electronic states. Each crystal's potential comes from a bulk run of its own. The plane waves fade out smoothly around 330 eV in r²SCAN, 330 eV in PBEsol, 570 eV in LAK and 330 eV in PBEsol+SOC. The conductance per area, G, is averaged over the electrons' energies at 300 K, with the atoms at rest, and is summed over 650 inequivalent k-points in r²SCAN, which the program refined. With G₁ and G₂ the perfect crystals' ballistic conductances, the specific resistance is 1/G − (1/G₁ + 1/G₂)/2, a formula that takes the arriving electrons' directions to be randomised. 1 fΩ m² is 10⁻¹⁵ Ω m². In r²SCAN, PBEsol, LAK and PBEsol+SOC we left out the program's second self-consistent run, at 300 K and on refined k-points.", "structure_found_by": "The clean boundary is flat, ordered and at 0 K. 1,452 trials on interatomic potentials, ranked by the learned potential PET-MAD, proposed its forms. r²SCAN relaxed the best in a periodic bicrystal, whose boundaries are about 15 Å apart, and this is the lowest that ended soundly, or the simplest that ties with it. It was then set between two perfect crystals at r²SCAN's lattice, which were held at the offset of that bicrystal's grains, and r²SCAN relaxed the 20 Å between them again, in a slab with about 7 Å or more of each.", "tests": "On 15 ordered grain boundaries in 11 conductors, 25 Å of each crystal in the slab changed the resistance by at most 0.5%. Relaxing a region about 10 Å thicker around each of those boundaries changed its resistance by at most 2%. As a second code, SIESTA with TBtrans repeated 200 of our smaller ordered boundaries in PBEsol, on the same structures and by the same formula. Of those, 95 had a guest, and 183 were drawn at random. It gave no result on 2 more. Our DFT code's whole resistance differed from SIESTA's by a median 1.3%, and by at most 20%.", "lab_check": "This method missed its lab check. As a share of what measured polycrystals show for each boundary crossed, which is itself uncertain by up to twofold, the median resistance of clean coincidence boundaries was about 90% in Al, 20% in Cu and 20% in Ni. Against less certain measurements it was about 50% in Au and 80% in Mo. Aluminium's coherent twin resisted 9 times as much as in its one measurement, in each of two programs. Earlier studies by this method missed too, as real boundaries in bulk metals resisted more than the calculated ones.", "results": {"r²SCAN": {"specific_resistance_fOhm_m2": 1.9, "conductance_per_fOhm_m2": 0.3182, "perfect_crystal's_ballistic_conductance_per_fOhm_m2": 0.803, "percent_of_channels_reflected": 60.4, "percent_that_must_reflect_for_want_of_a_channel_at_the_same_wavevector_of_this_cell": 8.0, "program's_estimate_of_the_k_sum's_error_in_the_conductance_percent": 0.6}, "PBEsol": {"specific_resistance_fOhm_m2": 1.69, "conductance_per_fOhm_m2": 0.3546, "perfect_crystal's_ballistic_conductance_per_fOhm_m2": 0.886, "percent_of_channels_reflected": 60.0, "percent_that_must_reflect_for_want_of_a_channel_at_the_same_wavevector_of_this_cell": 8.0, "program's_estimate_of_the_k_sum's_error_in_the_conductance_percent": 0.7}, "LAK": {"specific_resistance_fOhm_m2": 2.25, "conductance_per_fOhm_m2": 0.2717, "perfect_crystal's_ballistic_conductance_per_fOhm_m2": 0.698, "percent_of_channels_reflected": 61.1, "percent_that_must_reflect_for_want_of_a_channel_at_the_same_wavevector_of_this_cell": 8.0, "program's_estimate_of_the_k_sum's_error_in_the_conductance_percent": 0.7}, "PBEsol+SOC": {"specific_resistance_fOhm_m2": 2.07, "conductance_per_fOhm_m2": 0.2935, "perfect_crystal's_ballistic_conductance_per_fOhm_m2": 0.75, "percent_of_channels_reflected": 60.9, "percent_that_must_reflect_for_want_of_a_channel_at_the_same_wavevector_of_this_cell": 9.0, "program's_estimate_of_the_k_sum's_error_in_the_conductance_percent": 0.7}}, "range_across_methods_as_percent_of_their_mean": 28.1, "resistivity_that_one_such_boundary_across_a_line_every_10_nm_would_add_uOhm_cm": {"r²SCAN": 19.0, "PBEsol": 16.9, "LAK": 22.5, "PBEsol+SOC": 20.7}, "copper_calculated_likewise": {"boundary": "Σ5 (210)[001] symmetric tilt boundary", "specific_resistance_fOhm_m2": {"r²SCAN": 0.142, "PBEsol": 0.14, "LAK": 0.146}, "this_boundary's_over_that": {"r²SCAN": 13, "PBEsol": 12, "LAK": 15}}, "the_boundary": {"about": "In r²SCAN, for the clean boundary in the periodic bicrystal. A bond joins atoms within 3.83 Å. An atom is disturbed if its neighbours lie, as a root mean square, over a tenth of the shortest bond from their places in either grain.", "lattice_constants_A": [3.169, 3.169, 3.169], "energy_J_m2": 1.447, "excess_volume_A3_per_A2": 0.13, "repeat's_area_A2": 78.1, "the_boundary's_plane_is": "no mirror or glide plane", "disturbed_atoms_per_nm2": 25.6, "net_bonds_missing_per_nm2": 2.6, "shortest_distances_A": {"bicrystal": {"W–W": 2.61}, "bulk": {"W–W": 2.74}}}, "its_electrons": {"method": "r²SCAN", "percent_reflected_at_0.15_eV_below_the_Fermi_level_at_it_and_0.15_eV_above": [61, 60, 59], "least_and_most_Bader_charge_e": {"between_the_crystals": {"W": [-0.06, 0.07]}, "in_the_lower_crystal": {"W": 0.01}}}, "structure": {"repeat_in_the_plane_A": [[5.2552, 0.0, 0.0], [0.0, 14.8639, 0.0]], "lower_crystal": {"fills_the_heights_below_A": 3.513, "vectors_A": [[0.4777, -2.7025, 0.0], [2.3887, 1.3513, 0.0], [-1.4332, 0.6756, 2.2408]], "atoms_A": [["W", 3.822, 8.108, 6.874]]}, "atoms_between_A": [["W", -0.001, 7.426, 4.633], ["W", 2.389, 8.778, 4.63], ["W", 4.778, 10.13, 4.628], ["W", 1.911, 11.484, 4.626], ["W", 4.299, 12.838, 4.625], ["W", 1.432, 14.192, 4.627], ["W", 3.821, 0.681, 4.629], ["W", 0.956, 2.033, 4.632], ["W", 3.344, 3.382, 4.635], ["W", 0.477, 4.73, 4.636], ["W", 2.866, 6.078, 4.635], ["W", 3.345, 10.802, 6.862], ["W", 0.477, 12.16, 6.858], ["W", 0.957, 9.447, 6.869], ["W", 2.864, 13.52, 6.861], ["W", 3.824, 8.096, 6.879], ["W", -0.003, 0.011, 6.867], ["W", 1.434, 6.748, 6.888], ["W", 2.385, 1.364, 6.877], ["W", 4.299, 5.403, 6.893], ["W", 4.774, 2.712, 6.886], ["W", 1.909, 4.058, 6.892], ["W", 1.913, 11.481, 9.081], ["W", 4.297, 12.84, 9.081], ["W", 4.783, 10.125, 9.093], ["W", 1.426, 14.196, 9.088], ["W", 2.395, 8.769, 9.117], ["W", 3.813, 0.688, 9.11], ["W", 0.004, 7.419, 9.133], ["W", 0.949, 2.042, 9.13], ["W", 2.868, 6.074, 9.144], ["W", 3.34, 3.387, 9.142], ["W", 0.476, 4.731, 9.148], ["W", 0.478, 12.165, 11.297], ["W", 2.859, 13.501, 11.301], ["W", 3.35, 10.822, 11.305], ["W", 0.972, 9.464, 11.321], ["W", 5.24, -0.007, 11.316], ["W", 2.359, 1.35, 11.345], ["W", 3.851, 8.107, 11.357], ["W", 4.748, 2.708, 11.388], ["W", 1.457, 6.75, 11.399], ["W", 1.897, 4.059, 11.416], ["W", 4.305, 5.402, 11.418], ["W", 4.759, 10.204, 13.516], ["W", 1.452, 14.133, 13.523], ["W", 3.801, 0.584, 13.542], ["W", 1.894, 11.511, 13.548], ["W", 4.307, 12.823, 13.555], ["W", 2.434, 8.871, 13.569], ["W", 0.817, 1.972, 13.628], ["W", 0.156, 7.478, 13.64], ["W", 3.195, 3.332, 13.673], ["W", 2.986, 6.124, 13.687], ["W", 0.454, 4.72, 13.709], ["W", 0.431, 12.151, 15.863], ["W", 3.157, 13.556, 15.885], ["W", 2.942, 10.764, 15.9], ["W", 0.734, 0.046, 15.932], ["W", 0.061, 9.402, 15.945], ["W", 3.713, 1.438, 16.004], ["W", 1.833, 5.39, 16.015], ["W", 4.249, 4.077, 16.021], ["W", 2.334, 8.017, 16.031], ["W", 4.685, 6.702, 16.048], ["W", 1.385, 2.77, 16.056], ["W", 1.835, 12.832, 18.152], ["W", 4.243, 11.491, 18.154], ["W", 4.684, 14.18, 18.171], ["W", 1.392, 10.141, 18.182], ["W", 2.29, 0.673, 18.213], ["W", 3.78, 8.782, 18.226], ["W", 5.17, 2.032, 18.248], ["W", 0.899, 7.423, 18.254], ["W", 2.792, 3.39, 18.264], ["W", 3.281, 6.067, 18.267], ["W", 0.408, 4.732, 18.271], ["W", 0.409, 12.162, 20.421], ["W", 3.273, 13.505, 20.424], ["W", 2.8, 10.819, 20.427], ["W", 0.882, -0.015, 20.434], ["W", 5.191, 9.474, 20.437], ["W", 3.746, 1.336, 20.45], ["W", 2.326, 8.12, 20.457], ["W", 1.358, 2.692, 20.473], ["W", 4.714, 6.764, 20.478], ["W", 4.228, 4.048, 20.484], ["W", 1.843, 5.407, 20.484], ["W", 0.408, 4.727, 22.709], ["W", 0.888, 7.443, 22.702], ["W", 1.366, 10.143, 22.687], ["W", 1.841, 12.834, 22.681], ["W", 2.317, 0.663, 22.692], ["W", 2.795, 3.369, 22.705], ["W", 3.276, 6.087, 22.707], ["W", 3.755, 8.795, 22.695], ["W", 4.231, 11.489, 22.682], ["W", 4.706, 14.179, 22.686], ["W", 5.184, 2.014, 22.7]], "upper_crystal": {"fills_the_heights_above_A": 23.814, "vectors_A": [[2.3887, -1.3513, 0.0], [0.4777, 2.7025, 0.0], [-1.4332, -0.6756, 2.2408]], "atoms_A": [["W", 1.841, 5.404, 20.453]]}}, "run_times": ["r²SCAN relaxation between two leads, in our DFT code (165 atoms): 20 s on one H100.", "r²SCAN transmission in our DFT code (253 atoms): 694 s on one H100.", "PBEsol transmission in our DFT code (253 atoms): 719 s on one H100.", "LAK transmission in our DFT code (253 atoms): 837 s on one H100.", "PBEsol+SOC transmission in our DFT code (253 atoms): 4,883 s on one H100."]}